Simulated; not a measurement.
{"formula": "Li2Si2O5", "space_group": "Ccc2", "property": "lattice thermal conductivity", "of": {"temperature_K": 600}, "method": {"name": "the phonons' Boltzmann equation with three-phonon, four-phonon and isotope scattering, and wave-like tunnelling between branches, on forces from r²SCAN", "program": "The DFT code, phono3py 4.13 and FourPhonon 1.3, with our own scripts for the force constants", "known_error": "In our test of r²SCAN near 300 K on 44 crystals that are bonded in three dimensions, it lay typically 13% above single crystals' measured values and 50% above polycrystals', and one in ten was off by a factor of 2."}, "notes": ["The conductivity is a mean over directions, for the perfect lattice as it is at 0 K, whether or not that survives to this temperature.", "The force constants were fitted to the forces in 78 randomly displaced supercells, with Born charges found by perturbation theory with r²SCAN.", "The strongest bonds set the cubic forces' share, which says little of a loosely held atom.", "The carriers' medians are weighted by the heat that each mode carries, and that of the free path needn't be the product of the other two. These medians follow whichever modes still carry the heat, so more scattering can raise them.", "Branches are counted from the lowest at each wavevector.", "The phonons' mesh has 378 wavevectors, and a listed mode's share of the heat is that of all its equivalent wavevectors together. The modes nearest Γ also stand for the longer waves that the mesh misses, so their shares, and those of the lowest frequencies, depend on the mesh. The four-phonon rates are sampled at random, so the lifetime and share of a mode that is scattered mostly that way can be far off.", "Tunnelling between branches is in the conductivity, and is left out of the shares of the heat and of the medians.", "An element's sites are numbered in the order in which the structure lists them.", "Wavevectors q are in the reciprocal axes of the conventional cell. After ≡ comes the shortest equivalent one.", "The remaining notes are on the crystal's structure and ground state.", "The gap in r²SCAN is typically 20 to 30% too narrow, by our tests."], "values": {"conductivity_W_per_m_K": 4.3, "conductivity_by_axis_W_per_m_K": {"a": 4.2, "b": 3.4, "c": 5.2}, "isotopically_pure_conductivity_W_per_m_K": 4.3, "conductivity_in_100_nm_grains_W_per_m_K": 3.4, "conductivity_by_axis_within_one_100_nm_grain_W_per_m_K": {"a": 3.4, "b": 2.8, "c": 4.1}, "frequency_below_which_heat_is_carried_in_100_nm_grains_cm-1": {"50%": 101, "90%": 411}, "percent_of_heat_by_the_lowest_three_branches_in_100_nm_grains": 55, "lattice_thermal_diffusivity_mm2_per_s": 1.4, "isochoric_heat_capacity_MJ_per_m3_K": 3.16, "heat_carriers": {"median_free_path_nm": 21, "median_speed_km_per_s": 4.0, "median_lifetime_ps": 4.0, "percent_of_heat_capacity_that_carries_half_the_heat": 0.43}, "frequency_below_which_heat_is_carried_cm-1": {"50%": 79, "90%": 345}, "percent_of_heat_by_frequency_cm-1": {"0 to 100": 61, "100 to 200": 16, "200 to 300": 10, "300 to 400": 5, "400 to 500": 1, "500 to 600": 1, "600 to 700": 1, "over 700": 4}, "percent_of_heat_by_branch": {"1": 21, "2": 29, "3": 16, "4": 3, "5": 2, "6": 1, "7 to 54": 28}, "modes_that_carry_the_most_heat": [{"branch": 2, "at": "q = (0, 0, 1/9)", "equivalent_wavevectors": 2, "frequency_cm-1": 40, "speed_km_per_s": 5.0, "lifetime_ps": 29, "percent_of_heat": 4.3}, {"branch": 2, "at": "q = (1/7, 1/3, 1/9)", "equivalent_wavevectors": 8, "frequency_cm-1": 65, "speed_km_per_s": 4.5, "lifetime_ps": 10, "percent_of_heat": 3.8}, {"branch": 2, "at": "q = (1/7, 0, 0)", "equivalent_wavevectors": 2, "frequency_cm-1": 42, "speed_km_per_s": 5.0, "lifetime_ps": 22, "percent_of_heat": 3.5}, {"branch": 1, "at": "q = (1/7, 1/3, 1/9)", "equivalent_wavevectors": 8, "frequency_cm-1": 55, "speed_km_per_s": 4.0, "lifetime_ps": 12, "percent_of_heat": 3.4}, {"branch": 2, "at": "q = (1/7, 1/3, 0)", "equivalent_wavevectors": 4, "frequency_cm-1": 52, "speed_km_per_s": 4.5, "lifetime_ps": 15, "percent_of_heat": 3.2}, {"branch": 1, "at": "q = (0, 0, 1/9)", "equivalent_wavevectors": 2, "frequency_cm-1": 32, "speed_km_per_s": 4.1, "lifetime_ps": 31, "percent_of_heat": 3.0}, {"branch": 3, "at": "q = (0, 0, 1/9)", "equivalent_wavevectors": 2, "frequency_cm-1": 63, "speed_km_per_s": 7.7, "lifetime_ps": 7.5, "percent_of_heat": 2.7}, {"branch": 2, "at": "q = (1/7, 0, 1/9)", "equivalent_wavevectors": 4, "frequency_cm-1": 50, "speed_km_per_s": 4.3, "lifetime_ps": 13, "percent_of_heat": 2.6}], "heat_capacity_weighted_anharmonic_linewidth_percent_of_frequency": 3.9, "that_linewidth_without_four_phonon_scattering_percent": 2.5, "cubic_forces_at_classical_thermal_displacements_percent_of_harmonic": 20, "four_phonon_percent_of_heat_carrying_phonons_scattering": 24, "tunnelling_percent_of_conductivity": 23}, "structure": {"cell": {"a": 5.805, "b": 14.633, "c": 4.779}, "sites": [["Li", "8d", 0.1518, 0.0572, 0], ["Si", "8d", 0.1557, 0.3521, 0.5021], ["O", "4c", 0.25, 0.25, 0.5604], ["O", "8d", 0.0942, 0.3626, 0.1664], ["O", "8d", 0.169, 0.0713, 0.5972]], "relaxed_in": "r²SCAN", "starting_structure": "a measured one from the Crystallography Open Database"}, "ground_state": {"method": "r²SCAN", "program": "dft", "energy_above_hull_meV_per_atom": 0, "magnetic_order": "none"}, "notes_on_the_results": {"notes": ["The conductivity would be 31% higher without four-phonon scattering, and unchanged in the relaxation-time approximation.", "Our own correction for the longest sound waves, which phono3py's mesh samples poorly, gives 14% of the conductivity.", "The grains' walls are taken to scatter every phonon. The conductivity in grains includes 0.97 W/(m K) of tunnelling, which was calculated again with the walls' scattering added to the modes' widths. The values by axis within one grain include tunnelling.", "Tunnelling isn't calculated again for the mean values without four-phonon scattering and with one isotope of each element, but is held at 0.97 W/(m K).", "By the fitted force constants, the lowest optical mode at Γ is 131 cm⁻¹, with 77% of its kinetic energy on O (32% on O2 and 26% on O3) and 17% on Si; and the lowest mode of the waves that double the cell, at the zone-boundary point q = (1, 0, 0) ≡ (0, 1, 0), is 68 cm⁻¹, with 66% of its kinetic energy on O (43% on O3 and 13% on O2) and 25% on Si. A mode can be low because its atoms are heavy, so these shares needn't show which atom is held most loosely.", "A separate calculation of its harmonic spectrum, by frozen waves, found no imaginary mode at its own wavevectors."]}, "run_times": {"this_property": ["Drawing of randomly displaced supercells: 2 s on 4 vCPUs (AMD EPYC).", "r²SCAN single point, 28 runs: from 12 s (72 atoms, 4 k-points) to 21 s (54 atoms, 2×2×2 k-mesh) on 4 vCPUs (AMD EPYC), summing to 7.3 min.", "r²SCAN single point, 54 runs: from 6 s (90 atoms, 4 k-points) to 16 s (90 atoms, 12 k-points) on 16 vCPUs (AMD EPYC), summing to 8.2 min.", "r²SCAN DFPT permittivity and Born charges with their ground state (18 atoms, 48 k-points, further k-points of its own for the field's response): 14 s on 16 vCPUs (AMD EPYC).", "phono3py and FourPhonon, phonon Boltzmann transport with three-phonon scattering and randomly sampled four-phonon processes, after a fit of force constants to given forces (18 atoms, 378 three-phonon q-points): 5.2 min on 16 vCPUs (AMD EPYC).", "Together these used 4.1 vCPU-hours."]}}